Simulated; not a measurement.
{"formula": "Ag4BrF3", "space_group": "Cmmm", "property": "plasma frequency and Fermi velocity", "method": {"name": "r²SCAN", "program": "The DFT code and BoltzTraP2 26.3.1", "known_error": "In our tests on 28 metals, its plasma frequencies missed the measured ones by 13% in the median and were mostly too high, most of all in the magnets Fe and FeSn, at 1.7 and 2.6 times the measured."}, "notes": ["The remaining notes are on the crystal's structure and ground state.", "r²SCAN puts Cu's and Ag's filled d levels too high, so such a compound's gap is typically 1 to 2 eV too narrow, and can close."], "caution": "Some of these results are doubtful; see the notes after them.", "values": {"plasma_frequency_eV": null, "rms_fermi_velocity_1e5_m_per_s": null, "resistivity_times_mean_free_path_1e-16_ohm_m2": null}, "structure": {"cell": {"a": 6.872, "b": 10.062, "c": 3.894}, "sites": [["Ag", "4g", 0.2169, 0, 0], ["Ag", "4j", 0, 0.2348, 0.5], ["Br", "2c", 0.5, 0, 0.5], ["F", "2d", 0, 0, 0.5], ["F", "4e", 0.25, 0.25, 0]], "relaxed_in": "r²SCAN", "starting_structure": "a calculated one from the Alexandria database"}, "ground_state": {"method": "r²SCAN", "program": "dft", "energy_above_hull_meV_per_atom": 36, "magnetic_order": "none"}, "notes_on_the_results": {"notes": ["BoltzTraP2 interpolated the bands from 640 irreducible k-points. The sums over the Fermi surface are at 300 K, without spin–orbit coupling. The plasma frequency is Drude's, unscreened. All electrons are taken to have one mean free path λ, which isn't calculated. Correlations that make electrons heavier are left out. The figures below failed a check, so they are only a guide, and aren't given as values.", "The plasma frequency is 0.30 eV along c, 0.27 along a and 0.26 along b, with a root mean square of 0.28. The root-mean-square velocity is 1.98 × 10⁵ m/s. On their own k-mesh, these sums have 0.013 states per eV and atom at the Fermi level.", "The resistivity times λ is 1100 × 10⁻¹⁶ Ω m² along c, 1500 along a and 2100 along b, with a harmonic mean of 1500. A product of over 999 isn't given as a value, since it is only rough, and the k-mesh's noise can make it far too low.", "With under 0.02 states per eV and atom at the Fermi level the sums are unsure, since the k-meshes may miss or misjudge such small pockets of carriers. The valence and conduction bands overlap by next to nothing, if at all, so the number of carriers depends strongly on the temperature."]}, "run_times": {"this_property": ["r²SCAN single point with band energies (8 atoms, 336 k-points, bands at 100 k-points): 21 s on 4 vCPUs (Intel Xeon).", "r²SCAN single point with band energies, 4 runs (8 atoms, 336 k-points): from 11 s (bands at 273 k-points) to 21 s (bands at 320 k-points) on 16 vCPUs (Intel Xeon), summing to 60 s.", "BoltzTraP2, band interpolation and Boltzmann transport, 3 runs (8 atoms, 4 bands): from 2 s (100 irreducible k-points) to 3 s (640 irreducible k-points) on 4 vCPUs (AMD EPYC), summing to 7 s.", "Together these used 18 vCPU-minutes."]}}